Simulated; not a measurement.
{"formula": "Rb3Nb(O2)4", "space_group": "I-42m", "property": "large polarons", "method": {"name": "r²SCAN, by Fröhlich's model and Feynman's solution of it, from the band masses, the Born charges and the vibrations at Γ", "program": "dft", "known_error": "In our tests on six simple semiconductors and halides, the electrons' coupling lay within 20% of the value that follows from measurements in five (listed by Devreese, arXiv:cond-mat/0004497) and was half of it in CuCl (whose measured phonon we took from memory), and holes, edges of d or f bands and compounds of Pb, Bi or Po weren't tested."}, "notes": ["Masses are in electron masses, at the polar phonons' energy from each band edge, and α is the Fröhlich coupling. The model leaves out short-range forces, which can trap a carrier whatever its α.", "Here k is in the reciprocal vectors of the cell that is given.", "The remaining notes are on the crystal's structure and ground state.", "In a wide-gap oxide of Ti, V, Nb, Ta, Mo or W, the gap in r²SCAN is typically 0 to 15% below the measured edge of absorption, by our tests."], "caution": "Some of these results are doubtful; see the notes after them.", "structure": {"cell": {"a": 7.1, "c": 7.961}, "sites": [["Rb", "2a", 0, 0, 0], ["Rb", "4d", 0, 0.5, 0.25], ["Nb", "2b", 0, 0, 0.5], ["O", "8i", 0.1353, 0.1353, 0.3149], ["O", "8i", 0.2045, 0.2045, 0.4795]], "relaxed_in": "r²SCAN", "starting_structure": "a calculated one from the Materials Project"}, "values": {"electron_frohlich_coupling": 9.92, "electron_polaron_binding_meV": null, "electron_polaron_mass_m_e": null, "hole_frohlich_coupling": 15.1, "hole_polaron_binding_meV": null, "hole_polaron_mass_m_e": null, "mean_longitudinal_polar_phonon_meV": 25}, "ground_state": {"method": "r²SCAN", "program": "dft", "energy_above_hull_meV_per_atom": 79, "magnetic_order": "none"}, "notes_on_the_results": {"notes": ["ε∞ is 2.67 and ε₀ is 8.15, and 1/ε∞ − 1/ε₀, as a mean over directions, is 0.248. The longitudinal polar modes that screen most lie between 7 and 74 meV. One mean stands for them only roughly.", "Electrons, at the zone-boundary point k = (0, 0, 1): the conductivity mass is 2.4, and α uses ⟨√m⟩² = 2.4. Summed over the polar modes, α is 9.92, and with a mean phonon of 25 meV the length √(ħ/2mω) is 7.9 Å. The polaron is bound by 330 meV, and its mass is 250. The polaron's binding and mass count as no value, since so strongly coupled a carrier may well trap itself and hop, which a large polaron's model doesn't describe.", "Holes, at the zone-boundary point k = (0.5, 0.5, 0): the conductivity mass is 4.7, and α uses ⟨√m⟩² = 5.4. Summed over the polar modes, α is 15.09, and with a mean phonon of 24 meV the length √(ħ/2mω) is 5.4 Å. The polaron is bound by 651 meV, and its mass is 6300. With the band's anisotropy, the coupling is taken to add to the polaron's mass as α = 16.85 would in a round band. By direction and band, the masses run from about 3.1 to 19 or more, so one mass stands for them only roughly. The polaron's binding and mass count as no value, since so strongly coupled a carrier may well trap itself and hop, which a large polaron's model doesn't describe."]}, "run_times": {"this_property": ["r²SCAN DFPT Γ-point phonons, permittivity and Born charges with their ground state (12 atoms, 75 k-points, further k-points of its own for the field's response): 20 s on 16 vCPUs (AMD EPYC).", "r²SCAN single point with band energies, 2 runs (12 atoms, 75 k-points): 9 s (bands at 42 k-points) and 10 s (bands at 49 k-points) on 4 vCPUs (AMD EPYC).", "Together these used 6.6 vCPU-minutes."]}}